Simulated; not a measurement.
{"formula": "Sn2S3", "space_group": "P2_1/m", "property": "band gap", "method": {"name": "HSE06, without phonons or spin–orbit coupling, but for the values that name the coupling", "program": "dft"}, "notes": ["HSE06's band edges were sought on its k-mesh, at points where the ground state's bands lie at or near their edges, and where its own levels pointed to a narrower gap. So a place that symmetry doesn't fix is usually taken from those bands, and is only rough.", "The change that spin–orbit coupling makes to the gap is from HSE06 made self-consistent with it.", "Coordinates of k are in the reciprocal axes of the conventional cell."], "structure": {"cell": {"a": 7.651, "b": 3.755, "c": 8.511, "beta": 98.19}, "sites": [["Sn", "2e", 0.1163, 0.25, 0.3408], ["Sn", "2e", 0.6715, 0.25, 0.1319], ["S", "2e", 0.1152, 0.25, 0.8987], ["S", "2e", 0.5564, 0.25, 0.8297], ["S", "2e", 0.7972, 0.25, 0.4401]], "relaxed_in": "r²SCAN+rVV10", "starting_structure": "a calculated one from the Alexandria database"}, "values": {"band_gap_eV": 0.95, "gap_type": "indirect", "valence_top_at": "zone-boundary point k = (0, 0, 0.5)", "conduction_bottom_at": "near k = (0.5, 0.47, 0)", "least_direct_gap_eV": 1.2, "least_direct_gap_at": "near k = (0.14, 0, −0.48)", "band_gap_with_spin_orbit_eV": 0.95, "least_direct_gap_with_spin_orbit_eV": 1.2}, "measured": ["Measured on Sn2S3 (Pnma): band gap 1.15 eV (powder, optical measurement).", "Measured on Sn2S3 (Pnma): band gap 1.1 eV.", "Measured on Sn2S3 (Pnma): band gap 1.14 eV (powder, optical measurement)."], "ground_state": {"method": "r²SCAN+rVV10", "program": "dft", "energy_above_hull_meV_per_atom": 72, "band_gap_eV": 0.55, "band_gap_with_spin_orbit_eV": 0.54, "magnetic_order": "none"}, "notes_on_the_results": {"notes": ["The remaining notes are on the crystal's structure and ground state.", "The crystal lies 72 meV per atom above another structure of this formula, a measured one (COD 9011236) in space group Pnma."], "on_the_method": {"known_error": "In our tests on 27 semiconductors to which it gave under 1 eV, HSE06 missed the measured gap by 0.2 eV on average."}}, "run_times": {"this_property": ["HSE06 single point with band energies, 2 runs (10 atoms): 10 s (18 k-points, bands at 3 k-points) and 19 s (72 k-points, bands at 7 k-points) on 16 vCPUs (AMD EPYC).", "HSE06+SOC single point with band energies (10 atoms, 18 k-points, bands at 3 k-points): 57 s on 16 vCPUs (AMD EPYC).", "Together these used 23 vCPU-minutes."]}}